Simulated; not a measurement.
{"step": "H2O* → OH* + H*", "covered_by": "(Cp)*, 3 in the cell, or 1.9 a nm²", "abbreviations": {"Cp": "cyclopentadienyl, C5H5"}, "face": "Ru(0001)", "about": "Part of a network of reactions for the thermal atomic layer deposition of Ru on itself. The slab was cut from the crystal at rev-vdW-DF2's lattice (a = 2.711, c = 4.276 Å), and is 6.4 Å thick, with its lowest 50% of atoms held. In rev-vdW-DF2's tests of this slab with Cl, CO and an adatom, a finer k-mesh than the energies' moved an energy of adsorption by up to 0.01 eV (0.5%), a wider cell (where the site was the same) by 0.01 eV (0.6%), and more held layers by 0.07 eV (3.3%), where the percentages are of those energies' mean size.", "method": "Plane-wave PAW DFT in our DFT code. rev-vdW-DF2 made the structures and vibrations, from starts that learned potentials proposed, and r²SCAN+rVV10, optB88-vdW and RPBE are single points on those structures. optB88-vdW is close kin to rev-vdW-DF2, so their agreement shows little. RPBE has no dispersion, so it binds large fragments too weakly, to the slab and to each other. A star marks what is adsorbed. Energies are electronic, with no zero-point energy unless they say so. PET-MAD ran with D3 dispersion. The slab is Ru100, with its lowest 50 atoms held, in a cell of 1.59 nm² by 22.5 Å, with a dipole correction. Its k-mesh is 2×2 shifted for structures and 3×3 shifted for energies, which are extrapolated from a Gaussian smearing of 0.2 eV. Each energy had a search for lower electronic states. rev-vdW-DF2's also tested for a magnet, and the other methods have spin only where it found one. In a bond or a structure the slab's atoms are marked (s) and the layer's (l), and z is from the slab's highest atom under the layer alone. Atoms count as bonded within 1.22 times the sum of their covalent radii plus 0.1 Å, and hollows of different stacking aren't told apart. Wavenumbers are with the slab held still, so by the reduced mass the stretch of a bond to one of its atoms is too low, by up to about half where that atom is much the lighter. The layer is held still too, so the stretch of a heavy atom's bond to one of its light atoms can be several times too low. The layer's copies are spectators, and whatever the equation names is added to them. Every structure has that same count, which stay whole on the slab but are arranged anew, and its energy is taken against the layer alone, as its own search arranged it, which needn't be the lowest way. What is added can squeeze the spectators into the rest of a small cell, which can cost more than on a wide face at this coverage. Only a metal atom that is added, bare or in a complex, may bond to spectators, and not if one of its ligands is their like. Any other bond to one counts as another species, and so as another step. Whether such a layer would form, or last at a process's temperature, isn't tested here. Each reactant and product is at its lowest found, in a cell of its own with the whole layer.", "the_layer_alone_in_rev-vdW-DF2": {"copies_by_their_bonds": {"C to 1 Ru (×5)": 3}}, "search": "The learned potential PET-MAD began 18 scans and 40 guesses with the bonds half made, tried tops in 64 further arrangements of the spectators, and refined the lowest. DFT tried 3 of its lowest paths, and a lower one may exist. Moves between sites, of the spectators too, are taken to be faster than the step.", "known_errors": ["Against 15 barriers of small molecules on Ru, Rh, Ir and NiAl, derived from measurements (three are those of functionals that match molecular beams, one of them RPBE), the mean absolute error was 0.41 eV (46% of the mean size) in rev-vdW-DF2, 0.50 (55%) in r²SCAN+rVV10, 0.35 (39%) in optB88-vdW and 0.16 (18%) in RPBE. On average rev-vdW-DF2 put the 7 from the gas 0.56 eV (77%) too low, the 5 splittings on the surface 0.29 eV (31%) too low and the 3 recombinations 0.28 eV (22%) too high. In rev-vdW-DF2, 29 differences between them of over 0.2 eV (0.87 on average) were 58% off, and 86% had the right sign. So rev-vdW-DF2 missed our pass mark (0.2 eV and 25%, with differences under 50% off and 85% right in sign). RPBE met it. Trends between faces are barely tested. No measured case had a halogen, a precursor or a large ligand, or was on Mo or a silicide.", "That check is of clean faces. Among spectators only two values were checked, water's binding among O on Ru and CO's barrier to burning among O on Rh (with 0.44 of a layer, against the measured 0.5), and the mean absolute error was 0.18 eV (20% of the mean size) in rev-vdW-DF2, 0.33 (37%) in r²SCAN+rVV10, 0.18 (21%) in optB88-vdW and 0.27 (30%) in RPBE. These are too few for a pass.", "A lower arrangement may exist. A fragment that is no step's reactant has seldom had such a start.", "Of 161 random states and tops on covered faces, a search twice as long from another seed found one lower by over 0.1 eV for 29 (18%), by 1.12 eV at most, and only a higher one for 25. It found one for 1 of the 2 that had none.", "In 14 random cases with no spin in the narrower cells, VASP's r²SCAN+rVV10 gave the saddles' heights over their two ends within 0.008 eV of this program's on average (1.0% of their mean size), and 0.04 eV at worst."], "outcome": "The top is a saddle that was converged on DFT's forces, with a negative curvature along its mode. DFT relaxations from its two sides gave the structures before and after it. Those could stop at 0.05 eV/Å, so either may be a shelf and no true minimum.", "top_above_the_reactants_eV": {"covered": {"rev-vdW-DF2": 0.62, "r²SCAN+rVV10": 0.64, "optB88-vdW": 0.66, "RPBE": 0.72, "range": "0.10 eV, 15% of their mean size (0.04 eV without RPBE)"}, "clean": {"rev-vdW-DF2": 0.81, "r²SCAN+rVV10": 0.87, "optB88-vdW": 0.84, "RPBE": 0.89}}, "top_above_the_free_molecule_eV": {"covered": {"rev-vdW-DF2": 0.11, "r²SCAN+rVV10": -0.01, "optB88-vdW": 0.15, "RPBE": 0.74, "range": "0.75 eV, 297% of their mean size (0.16 eV without RPBE)", "signs": "too near zero to tell"}, "clean": {"rev-vdW-DF2": 0.2, "r²SCAN+rVV10": 0.12, "optB88-vdW": 0.23, "RPBE": 0.72}}, "top_above_the_products_eV": {"covered": {"rev-vdW-DF2": 1.15, "r²SCAN+rVV10": 1.27, "optB88-vdW": 1.18, "RPBE": 1.06, "range": "0.21 eV, 18% of their mean size (0.12 eV without RPBE)"}, "clean": {"rev-vdW-DF2": 1.34, "r²SCAN+rVV10": 1.49, "optB88-vdW": 1.33, "RPBE": 1.17}}, "reaction_energy_eV": {"covered": {"rev-vdW-DF2": -0.54, "r²SCAN+rVV10": -0.62, "optB88-vdW": -0.52, "RPBE": -0.34, "range": "0.28 eV, 55% of their mean size (0.10 eV without RPBE)", "signs": "agree"}, "clean": {"rev-vdW-DF2": -0.53, "r²SCAN+rVV10": -0.62, "optB88-vdW": -0.49, "RPBE": -0.28}}, "rise_of_the_top_from_the_clean_face_eV": {"rev-vdW-DF2": -0.09, "r²SCAN+rVV10": -0.13, "optB88-vdW": -0.08, "RPBE": 0.02, "range": "0.15 eV, of values near zero (0.05 eV without RPBE)", "signs": "too near zero to tell"}, "rates": {"about": "By transition-state theory, at kT/h over the highest in free energy of the top and the two sides, with no tunnelling, diffusion or count of equivalent paths. Where two fragments meet, a constant is per site, and is to be multiplied by both coverages. The adsorbate's atoms vibrate harmonically on a rigid slab, with imaginary modes and those under 50 cm⁻¹ raised to that, which understates the entropy of what is loosely bound. They leave out the layer's own vibrations and the entropy of its arrangements.", "°C": [200, 300, 400], "forward": {"rev-vdW-DF2_zero_point_change_to_the_top_eV": -0.17, "rev-vdW-DF2_prefactor_over_the_top_at_300_°C_per_s": "2.3e+12", "log10_rate_constant_per_s": {"rev-vdW-DF2": [7.6, 8.5, 9.1], "r²SCAN+rVV10": [7.4, 8.3, 8.9], "optB88-vdW": [7.2, 8.1, 8.8], "RPBE": [6.6, 7.6, 8.3], "range": [1.0, 0.9, 0.8], "range_without_RPBE": [0.4, 0.4, 0.3]}}, "backward": {"rev-vdW-DF2_zero_point_change_to_the_top_eV": -0.06, "rev-vdW-DF2_prefactor_over_the_top_at_300_°C_per_s": "1.5e+13", "log10_rate_constant_per_s": {"rev-vdW-DF2": [1.4, 3.5, 5.0], "r²SCAN+rVV10": [0.3, 2.6, 4.2], "optB88-vdW": [1.2, 3.3, 4.8], "RPBE": [2.4, 4.4, 5.7], "range": [2.1, 1.8, 1.5], "range_without_RPBE": [1.1, 0.9, 0.8]}}, "from_the_gas": {"about": "Of an ideal gas that is trapped at every collision, and then either leaves or takes this step, on 15 sites a nm². It assumes a free way to where the path begins, which may be a ready hole in the layer, so the real chance may be orders of magnitude lower.", "collisions_per_site_and_s_at_10_Pa": [19000.0, 17000.0, 16000.0], "log10_chance_per_collision_if_the_way_in_is_free": {"rev-vdW-DF2": [-2.9, -2.9, -2.8], "r²SCAN+rVV10": [-1.7, -1.9, -1.9], "optB88-vdW": [-3.4, -3.2, -3.1], "RPBE": [-9.7, -8.4, -7.5], "range": [8.0, 6.5, 5.6], "range_without_RPBE": [1.7, 1.3, 1.2]}}}, "in_rev-vdW-DF2": {"apart": {"H2O*": "O to 1 Ru", "H*": "H to 3 Ru", "OH*": "O to 2 Ru"}, "along_the_path": {"before": {"eV_against_the_top_on_the_structures_mesh": -0.6, "parting_O1–H3_Å": 0.98, "bonded": "O to 1 Ru"}, "top": {"eV_against_the_top_on_the_structures_mesh": 0.0, "parting_O1–H3_Å": 1.41, "bonded": "O to 1 Ru; H to 2 Ru"}, "after": {"eV_against_the_top_on_the_structures_mesh": -0.89, "parting_O1–H3_Å": 2.65, "bonded": "O to 2 Ru; H to 3 Ru"}}, "at_the_top": {"bonds_to_the_slab_Å": {"O1–Ru(s)": [2.16], "H3–Ru(s)": [1.93, 1.95]}, "own_bonds_Å": {"O1–H2": 0.98}, "bader_charge_e": -0.38, "bader_charges_e": {"O1": -1.02, "H2": 0.52, "H3": 0.13}, "work_function_eV": {"the_layer_alone": 3.97, "with_it": 4.02}, "wavenumbers_cm-1": "1115i 138 211 360 383 659 858 1086 3573", "to_the_nearest_spectators_Å": ["H3–C(l) 2.50", "O1–H(l) 2.79", "H2–H(l) 3.79"], "structure_Å": "O1 0.00 0.00 2.07; H2 0.51 0.80 2.29; H3 0.88 -0.73 1.25; Ru(s) -0.27 0.13 -0.07; Ru(s) 1.12 -2.24 0.08; C(l) 1.76 -2.89 2.15; H(l) -2.66 -0.70 2.52; H(l) 2.10 4.23 2.56"}}, "notes": ["Some of the clean face's values are from a cell of another width."], "doubts": ["The barrier to getting through the layer from the gas has no estimate here, and may be what limits this step."], "run_times": ["a search for a fragment's layers with the learned potential PET-MAD (180 atoms): 3,117 s on 16 vCPUs (AMD EPYC).", "anneals by molecular dynamics, and relaxations with a learned potential, and not DFT (130 atoms): 112 s on one shared H100.", "relaxations with a learned potential, and not DFT (130 atoms): 1 s on one shared H100.", "rev-vdW-DF2 relaxation of a slab in our DFT code, 4 runs (130 atoms): 353 to 556 s each on 16 vCPUs (AMD EPYC).", "rev-vdW-DF2 single point on a slab in our DFT code, with a search for lower electronic states, 4 runs (130 to 133 atoms): 76 to 1,208 s each on 16 vCPUs (AMD EPYC).", "a search for a fragment's poses with the learned potential PET-MAD (103 atoms): 114 s on 16 vCPUs (AMD EPYC).", "a search for a step's saddles with the learned potential PET-MAD, 2 runs (103 to 133 atoms): 1,314 to 2,002 s each on 16 vCPUs (AMD EPYC, Intel Xeon).", "a search for a fragment's poses among spectators with the learned potential PET-MAD (133 atoms): 585 s on 16 vCPUs (AMD EPYC).", "rev-vdW-DF2 search for a saddle and its ends in our DFT code, with the learned potential PET-MAD choosing the steps (133 atoms): 1,755 s on 16 vCPUs (AMD EPYC).", "r²SCAN+rVV10 single point on a slab in our DFT code, with a search for lower electronic states, 2 runs (130 to 133 atoms): 433 to 698 s each on 16 vCPUs (AMD EPYC, Intel Xeon).", "optB88-vdW single point on a slab in our DFT code, with a search for lower electronic states, 2 runs (130 to 133 atoms): 132 to 246 s each on 16 vCPUs (AMD EPYC, Intel Xeon).", "RPBE single point on a slab in our DFT code, with a search for lower electronic states, 2 runs (130 to 133 atoms): 66 to 126 s each on 16 vCPUs (AMD EPYC).", "rev-vdW-DF2 force constants of an adsorbate by finite differences in our DFT code (133 atoms): 598 s on 16 vCPUs (AMD EPYC)."]}